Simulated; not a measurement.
{"formula": "Zn2CrN3", "space_group": "Cmc2_1", "property": "lattice thermal conductivity", "of": {"temperature_K": 600}, "method": {"name": "the phonons' Boltzmann equation with three-phonon, four-phonon and isotope scattering but none by electrons or spins, and wave-like tunnelling between branches, on forces from r²SCAN", "program": "The DFT code, phono3py 4.13 and FourPhonon 1.3, with our own scripts for the force constants", "known_error": "In our test on six metals, against the lattice's part in published calculations that have the electrons' scattering, three came within 15% and three were about 2 to 4 times too high, and four carbides and nitrides that we checked for their high values were 4 to 9 times too high."}, "notes": ["The conductivity is a mean over directions, for the perfect lattice as it is at 0 K, whether or not that survives to this temperature.", "The force constants were fitted to the forces in 118 randomly displaced supercells, without the long-range forces of Born charges, which need a gap.", "The forces are those of the ferromagnetic state that was calculated, at 0 K. Heat that the spins carry is left out, and so is their scattering of phonons. That scattering would lower the lattice's part, above all where the spins are disordered.", "In r²SCAN the crystal has no gap, or one of under 0.1 eV. Heat that electrons carry, which is most of a good metal's, is left out, and so is their scattering of phonons. In our test, InAs, InSb and black phosphorus, whose calculated gaps are under 0.1 eV, came within 13% of their measured conductivities. Cu, TiC and θ-TaN came within 15% of the lattice's part in published calculations that have that scattering, but W was 4 times as high. Al was about 2 to 3.5 times as high as published even without it. TiN, HfN, TaC and NbC, which were checked for their high values, were 4 to 9 times as high as published lattice parts.", "The strongest bonds set the cubic forces' share, which says little of a loosely held atom.", "The carriers' medians are weighted by the heat that each mode carries, and that of the free path needn't be the product of the other two. These medians follow whichever modes still carry the heat, so more scattering can raise them.", "Branches are counted from the lowest at each wavevector.", "The phonons' mesh has 810 wavevectors, and a listed mode's share of the heat is that of all its equivalent wavevectors together. The modes nearest Γ also stand for the longer waves that the mesh misses, so their shares, and those of the lowest frequencies, depend on the mesh.", "Tunnelling between branches is in the conductivity, and is left out of the shares of the heat and of the medians.", "The crystal is taken as perfectly ordered, and any mixing of its elements on one kind of site, as in a solid solution, would usually lower the conductivity, and greatly if their masses differ widely.", "An element's sites are numbered in the order in which the structure lists them.", "The heat capacity and the diffusivity too are the vibrations' alone.", "The supercells' electrons are smeared by 0.2 eV, which weakens any anomaly that comes from the Fermi surface.", "Wavevectors q are in the reciprocal axes of the conventional cell.", "The remaining notes are on the crystal's structure and ground state.", "r²SCAN can give a metal moments that are too large, or that the real one lacks, and can choose the wrong order."], "caution": "The crystal's structure or ground state is in some doubt; see the notes after the results.", "values": {"conductivity_W_per_m_K": 10, "conductivity_by_axis_W_per_m_K": {"a": 10, "b": 10, "c": 11}, "isotopically_pure_conductivity_W_per_m_K": 11, "conductivity_in_100_nm_grains_W_per_m_K": 5.5, "conductivity_by_axis_within_one_100_nm_grain_W_per_m_K": {"a": 5.1, "b": 5.5, "c": 5.9}, "frequency_below_which_heat_is_carried_in_100_nm_grains_cm-1": {"50%": 79, "90%": 179}, "percent_of_heat_by_the_lowest_three_branches_in_100_nm_grains": 80, "lattice_thermal_diffusivity_mm2_per_s": 3.1, "isochoric_heat_capacity_MJ_per_m3_K": 3.38, "heat_carriers": {"median_free_path_nm": 89, "median_speed_km_per_s": 3.2, "median_lifetime_ps": 23, "percent_of_heat_capacity_that_carries_half_the_heat": 0.45}, "frequency_below_which_heat_is_carried_cm-1": {"50%": 63, "90%": 114}, "percent_of_heat_by_frequency_cm-1": {"0 to 40": 24, "40 to 60": 24, "60 to 80": 22, "80 to 100": 13, "100 to 120": 7, "120 to 140": 2, "140 to 160": 1, "160 to 180": 1, "180 to 200": 1, "over 200": 5}, "percent_of_heat_by_branch": {"1": 34, "2": 34, "3": 22, "4": 2, "5": 1, "6": 1, "7 to 36": 7}, "modes_that_carry_the_most_heat": [{"branch": 3, "at": "q = (0, 1/9, 0)", "equivalent_wavevectors": 2, "frequency_cm-1": 46, "speed_km_per_s": 6.8, "lifetime_ps": 42, "percent_of_heat": 2.5}, {"branch": 1, "at": "q = (1/5, 0, 0)", "equivalent_wavevectors": 2, "frequency_cm-1": 23, "speed_km_per_s": 3.3, "lifetime_ps": 160, "percent_of_heat": 2.4}, {"branch": 3, "at": "q = (1/5, 0, 0)", "equivalent_wavevectors": 2, "frequency_cm-1": 49, "speed_km_per_s": 6.9, "lifetime_ps": 36, "percent_of_heat": 2.4}, {"branch": 3, "at": "q = (1/5, 1/9, 1/9)", "equivalent_wavevectors": 8, "frequency_cm-1": 79, "speed_km_per_s": 6.2, "lifetime_ps": 14, "percent_of_heat": 2.4}, {"branch": 1, "at": "q = (0, 1/9, 1/9)", "equivalent_wavevectors": 4, "frequency_cm-1": 33, "speed_km_per_s": 3.3, "lifetime_ps": 93, "percent_of_heat": 2.4}, {"branch": 3, "at": "q = (0, 0, 1/9)", "equivalent_wavevectors": 2, "frequency_cm-1": 51, "speed_km_per_s": 6.9, "lifetime_ps": 34, "percent_of_heat": 2.3}, {"branch": 2, "at": "q = (0, 0, 1/9)", "equivalent_wavevectors": 2, "frequency_cm-1": 24, "speed_km_per_s": 3.2, "lifetime_ps": 150, "percent_of_heat": 2.3}, {"branch": 3, "at": "q = (1/5, 0, 1/9)", "equivalent_wavevectors": 4, "frequency_cm-1": 67, "speed_km_per_s": 6.4, "lifetime_ps": 23, "percent_of_heat": 2.3}], "heat_capacity_weighted_anharmonic_linewidth_percent_of_frequency": 3.3, "cubic_forces_at_classical_thermal_displacements_percent_of_harmonic": 25, "four_phonon_percent_of_heat_carrying_phonons_scattering": 14, "tunnelling_percent_of_conductivity": 3}, "structure": {"cell": {"a": 9.479, "b": 5.532, "c": 5.164}, "sites": [["Zn", "8b", 0.1638, 0.1659, 0], ["Cr", "4a", 0, 0.3333, 0.4866], ["N", "4a", 0, 0.3598, 0.8442], ["N", "8b", 0.1535, 0.183, 0.3928]], "relaxed_in": "r²SCAN", "starting_structure": "a calculated one from the Materials Project"}, "ground_state": {"method": "r²SCAN", "program": "dft", "energy_above_hull_meV_per_atom": 42, "magnetic_order": "ferromagnetic"}, "notes_on_the_results": {"notes": ["The conductivity would be 17% higher without four-phonon scattering, and unchanged in the relaxation-time approximation.", "Our own correction for the longest sound waves, which phono3py's mesh samples poorly, gives 16% of the conductivity.", "The grains' walls are taken to scatter every phonon. The conductivity in grains includes 0.31 W/(m K) of tunnelling, which was calculated again with the walls' scattering added to the modes' widths. The values by axis within one grain include tunnelling.", "By the fitted force constants, the lowest optical mode at Γ is 109 cm⁻¹, moving the atoms mostly along a, with 83% of its kinetic energy on Zn and 11% on N; and the lowest mode of the waves that double the cell, at q = (0, 0, 1/2), is 85 cm⁻¹, moving the atoms mostly along b, with 71% of its kinetic energy on Zn, 15% on Cr and 14% on N (10% on N2). A mode can be low because its atoms are heavy, so these shares needn't show which atom is held most loosely.", "A separate calculation of its harmonic spectrum, by frozen waves, found no imaginary mode at its own wavevectors.", "The remaining notes are on the crystal's structure and ground state.", "The ground state's bands, in r²SCAN, touch or overlap only slightly, and that functional can close a real gap."]}, "run_times": {"this_property": ["Drawing of randomly displaced supercells: 2 s on 4 vCPUs (AMD EPYC).", "r²SCAN single point, 122 runs (spin-polarised): from 27 s (36 atoms, 50 k-points) to 2.6 min (36 atoms, 140 k-points) on 16 vCPUs, summing to 1.9 h.", "phono3py and FourPhonon, phonon Boltzmann transport with three-phonon scattering and randomly sampled four-phonon processes, after a fit of force constants to given forces (12 atoms, 810 three-phonon q-points): 5.1 min on 16 vCPUs (AMD EPYC).", "Together these used 32 vCPU-hours."]}}